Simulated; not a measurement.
{"formula": "Cs2NaFeCl6", "space_group": "Fm-3m", "property": "magnetic order and moments", "units": {"net spin moment": "μB per formula unit", "spin moment of Fe": "μB"}, "notes": ["An atom's calculated moment is the spin within a sphere whose radius is about 0.4 of its shortest bond. That isn't what is measured: in an ionic crystal it leaves out part of the ion's spin, a tenth in one test. So no difference from a measured moment is worked out.", "The measured volume is a single paper's, mostly at room temperature, and other papers' can differ from it by 1 or 2%.", "A ground state's magnetic order is among collinear orders.", "A ground state's net spin moment is of the spins alone.", "A ground state's spin moment of Fe is of the spin within an atomic sphere.", "A hybrid's magnetic order is among a few collinear orders from r²SCAN's search.", "The starting structure is a measured one from the Crystallography Open Database, with 10 atoms in the primitive cell.", "The ground states with a U are in r²SCAN+U+rVV10 (U = 2.5 eV on Fe) and PBE+U (U = 3.5 eV on Fe).", "Each ground state has the lowest of a few collinear magnetic orders, which needn't be the real crystal's.", "A method without structure_from relaxed the crystal itself. Its time sums all of its runs on this crystal, with any search of magnetic orders. A method with structure_from starts from that ground state, whose runs its time leaves out, and so does one with relaxed_again_from, which then relaxes the crystal by its own method. Runs on elements and free atoms, which many crystals share, are mostly left out too. Machines differ, so like runs' times can differ severalfold. K-points are counted before symmetry."], "calculated": {"the local density approximation": [{"method": "LDA", "program": "our DFT code", "qualified_as": {"net spin moment": "in its own antiferromagnetic order"}, "values": {"magnetic order": "antiferromagnetic", "net spin moment": 0.0, "spin moment of Fe": 3.74}, "volume_above_measured_percent": -9.1, "vCPU_hours": 0.26, "longest_run": "Our DFT code, LDA single point (20 atoms, 108 k-points, spin-polarised): 23 s on 4 vCPUs (AMD EPYC)"}], "GGAs": [{"method": "AM05", "program": "VASP 6.6.1", "qualified_as": {"net spin moment": "in its own antiferromagnetic order"}, "values": {"magnetic order": "antiferromagnetic", "net spin moment": 0.0, "spin moment of Fe": 3.83}, "volume_above_measured_percent": 2.7}, {"method": "BLYP", "program": "our DFT code", "qualified_as": {"net spin moment": "in its own antiferromagnetic order"}, "values": {"magnetic order": "antiferromagnetic", "net spin moment": 0.0, "spin moment of Fe": 3.85}, "volume_above_measured_percent": 11.7, "vCPU_hours": 0.27, "longest_run": "Our DFT code, BLYP single point (20 atoms, 64 k-points, spin-polarised): 30 s on 4 vCPUs (Intel Xeon)"}, {"method": "PBE", "program": "VASP 6.6.1", "qualified_as": {"net spin moment": "in its own antiferromagnetic order"}, "values": {"magnetic order": "antiferromagnetic", "net spin moment": 0.0, "spin moment of Fe": 3.87}, "volume_above_measured_percent": 5.4}, {"method": "PBE", "program": "our DFT code", "qualified_as": {"net spin moment": "in its own antiferromagnetic order"}, "values": {"magnetic order": "antiferromagnetic", "net spin moment": 0.0, "spin moment of Fe": 3.87}, "volume_above_measured_percent": 5.4, "vCPU_hours": 0.25, "longest_run": "Our DFT code, PBE single point (20 atoms, 64 k-points, spin-polarised): 29 s on 4 vCPUs (AMD EPYC)"}, {"method": "PBEsol", "program": "our DFT code", "qualified_as": {"net spin moment": "in its own antiferromagnetic order"}, "values": {"magnetic order": "antiferromagnetic", "net spin moment": 0.0, "spin moment of Fe": 3.82}, "volume_above_measured_percent": -2.3, "vCPU_hours": 0.22, "longest_run": "Our DFT code, PBEsol single point (20 atoms, 108 k-points, spin-polarised): 26 s on 4 vCPUs (AMD EPYC)"}, {"method": "PBEsol", "program": "VASP 6.6.1", "qualified_as": {"net spin moment": "in its own antiferromagnetic order"}, "values": {"magnetic order": "antiferromagnetic", "net spin moment": 0.0, "spin moment of Fe": 3.82}, "volume_above_measured_percent": -2.2}, {"method": "revPBE", "program": "our DFT code", "qualified_as": {"net spin moment": "in its own antiferromagnetic order"}, "values": {"magnetic order": "antiferromagnetic", "net spin moment": 0.0, "spin moment of Fe": 3.9}, "volume_above_measured_percent": 13.9, "vCPU_hours": 0.23, "longest_run": "Our DFT code, revPBE single point (20 atoms, 64 k-points, spin-polarised): 30 s on 4 vCPUs (AMD EPYC)"}, {"method": "RPBE", "program": "our DFT code", "qualified_as": {"net spin moment": "in its own antiferromagnetic order"}, "values": {"magnetic order": "antiferromagnetic", "net spin moment": 0.0, "spin moment of Fe": 3.91}, "volume_above_measured_percent": 15.7, "vCPU_hours": 0.28, "longest_run": "Our DFT code, RPBE single point (20 atoms, 64 k-points, spin-polarised): 30 s on 4 vCPUs (AMD EPYC)"}], "GGAs with dispersion forces": [{"method": "BEEF-vdW", "program": "VASP 6.6.1", "qualified_as": {"magnetic order": "undecided"}, "values": {"magnetic order": "ferromagnetic", "net spin moment": 5.0, "spin moment of Fe": 3.9}, "volume_above_measured_percent": 8.4}, {"method": "optB86b-vdW", "program": "VASP 6.6.1", "qualified_as": {"net spin moment": "in its own antiferromagnetic order"}, "values": {"magnetic order": "antiferromagnetic", "net spin moment": 0.0, "spin moment of Fe": 3.84}, "volume_above_measured_percent": -1.5}, {"method": "optB88-vdW", "program": "VASP 6.6.1", "qualified_as": {"net spin moment": "in its own antiferromagnetic order"}, "values": {"magnetic order": "antiferromagnetic", "net spin moment": 0.0, "spin moment of Fe": 3.84}, "volume_above_measured_percent": -0.8}, {"method": "PBE+D3", "program": "our DFT code", "qualified_as": {"net spin moment": "in its own antiferromagnetic order"}, "values": {"magnetic order": "antiferromagnetic", "net spin moment": 0.0, "spin moment of Fe": 3.85}, "volume_above_measured_percent": 0.1, "vCPU_hours": 0.28, "longest_run": "Our DFT code, PBE+D3 single point (20 atoms, 32 k-points, spin-polarised, light settings): 26 s on 4 vCPUs (Intel Xeon)"}, {"method": "rev-vdW-DF2", "program": "VASP 6.6.1", "qualified_as": {"net spin moment": "in its own antiferromagnetic order"}, "values": {"magnetic order": "antiferromagnetic", "net spin moment": 0.0, "spin moment of Fe": 3.83}, "volume_above_measured_percent": -1.1}, {"method": "revPBE+D3", "program": "our DFT code", "qualified_as": {"net spin moment": "in its own antiferromagnetic order"}, "values": {"magnetic order": "antiferromagnetic", "net spin moment": 0.0, "spin moment of Fe": 3.88}, "volume_above_measured_percent": 2.8, "vCPU_hours": 0.22, "longest_run": "Our DFT code, revPBE+D3 single point (20 atoms, 64 k-points, spin-polarised): 26 s on 4 vCPUs (AMD EPYC)"}, {"method": "rVV10", "program": "VASP 6.6.1", "qualified_as": {"net spin moment": "in its own antiferromagnetic order"}, "values": {"magnetic order": "antiferromagnetic", "net spin moment": 0.0, "spin moment of Fe": 3.83}, "volume_above_measured_percent": -0.9}, {"method": "vdW-DF-cx", "program": "VASP 6.6.1", "qualified_as": {"net spin moment": "in its own antiferromagnetic order"}, "values": {"magnetic order": "antiferromagnetic", "net spin moment": 0.0, "spin moment of Fe": 3.84}, "volume_above_measured_percent": -1.2}, {"method": "vdW-DF2", "program": "VASP 6.6.1", "qualified_as": {"net spin moment": "in its own antiferromagnetic order"}, "values": {"magnetic order": "antiferromagnetic", "net spin moment": 0.0, "spin moment of Fe": 3.84}, "volume_above_measured_percent": 6.2}, {"method": "vdW-DF3-opt2", "program": "VASP 6.6.1", "qualified_as": {"net spin moment": "in its own antiferromagnetic order"}, "values": {"magnetic order": "antiferromagnetic", "net spin moment": 0.0, "spin moment of Fe": 3.83}, "volume_above_measured_percent": -2.4}], "meta-GGAs": [{"method": "LAK", "program": "VASP 6.6.1", "qualified_as": {"magnetic order": "undecided"}, "values": {"magnetic order": "ferromagnetic", "net spin moment": 5.0, "spin moment of Fe": 4.08}, "volume_above_measured_percent": -0.4}, {"method": "MS2", "program": "VASP 6.6.1", "qualified_as": {"net spin moment": "in its own antiferromagnetic order"}, "values": {"magnetic order": "antiferromagnetic", "net spin moment": 0.0, "spin moment of Fe": 4.0}, "volume_above_measured_percent": 0.5}, {"method": "revTPSS", "program": "VASP 6.6.1", "qualified_as": {"net spin moment": "in its own antiferromagnetic order"}, "values": {"magnetic order": "antiferromagnetic", "net spin moment": 0.0, "spin moment of Fe": 3.92}, "volume_above_measured_percent": 2.4}, {"method": "r²SCAN", "program": "our DFT code", "qualified_as": {"net spin moment": "in its own antiferromagnetic order"}, "values": {"magnetic order": "antiferromagnetic", "net spin moment": 0.0, "spin moment of Fe": 4.01}, "volume_above_measured_percent": 0.7, "vCPU_hours": 0.35, "longest_run": "Our DFT code, r²SCAN single point (20 atoms, 108 k-points, spin-polarised): 19 s on 16 vCPUs (Intel Xeon)"}, {"method": "r²SCAN", "program": "VASP 6.6.1", "qualified_as": {"net spin moment": "in its own antiferromagnetic order"}, "values": {"magnetic order": "antiferromagnetic", "net spin moment": 0.0, "spin moment of Fe": 4.01}, "volume_above_measured_percent": 0.3}, {"method": "r²SCAN", "program": "ABINIT 10.8.3", "qualified_as": {"net spin moment": "in its own antiferromagnetic order"}, "values": {"magnetic order": "antiferromagnetic", "net spin moment": 0.0, "spin moment of Fe": 4.01}, "volume_above_measured_percent": 1.0}, {"method": "r²SCAN+D3", "program": "our DFT code", "qualified_as": {"net spin moment": "in its own antiferromagnetic order"}, "values": {"magnetic order": "antiferromagnetic", "net spin moment": 0.0, "spin moment of Fe": 4.0}, "volume_above_measured_percent": -1.6, "vCPU_hours": 0.44, "longest_run": "Our DFT code, r²SCAN+D3 single point with band energies (20 atoms, 108 k-points, bands at 30 k-points, spin-polarised): 29 s on 16 vCPUs (Intel Xeon)"}, {"method": "r²SCAN+D4", "program": "our DFT code", "qualified_as": {"net spin moment": "in its own antiferromagnetic order"}, "values": {"magnetic order": "antiferromagnetic", "net spin moment": 0.0, "spin moment of Fe": 4.0}, "volume_above_measured_percent": -0.7, "vCPU_hours": 0.39, "longest_run": "Our DFT code, r²SCAN+D4 single point with band energies (20 atoms, 108 k-points, bands at 30 k-points, spin-polarised): 37 s on 16 vCPUs (AMD EPYC)"}, {"method": "r²SCAN+rVV10", "program": "our DFT code", "qualified_as": {"net spin moment": "in its own antiferromagnetic order"}, "values": {"magnetic order": "antiferromagnetic", "net spin moment": 0.0, "spin moment of Fe": 4.0}, "volume_above_measured_percent": -2.5, "vCPU_hours": 0.4, "longest_run": "Our DFT code, r²SCAN+rVV10 single point (20 atoms, 16 k-points, spin-polarised, light settings): 27 s on 4 vCPUs (Intel Xeon)"}], "functionals with a Hubbard U": [{"method": "PBE+U", "program": "our DFT code", "qualified_as": {"net spin moment": "in its own antiferromagnetic order"}, "values": {"magnetic order": "antiferromagnetic", "net spin moment": 0.0, "spin moment of Fe": 4.0}, "volume_above_measured_percent": 5.9, "vCPU_hours": 0.27, "longest_run": "Our DFT code, PBE+U single point (20 atoms, 64 k-points, spin-polarised): 31 s on 4 vCPUs (AMD EPYC)"}, {"method": "r²SCAN+U+rVV10", "program": "our DFT code", "qualified_as": {"net spin moment": "in its own antiferromagnetic order"}, "values": {"magnetic order": "antiferromagnetic", "net spin moment": 0.0, "spin moment of Fe": 4.09}, "volume_above_measured_percent": -2.1, "vCPU_hours": 0.38, "longest_run": "Our DFT code, r²SCAN+U+rVV10 single point (20 atoms, 108 k-points, spin-polarised): 27 s on 16 vCPUs (AMD EPYC)"}, {"method": "PBEsol with its own U and V", "program": "our DFT code", "structure_from": "r²SCAN+U+rVV10", "calculation": "linear response for U and V", "magnetic_order_of_its_ground_state": "antiferromagnetic", "values": {"spin moment of Fe": 4.01}, "vCPU_hours": 1.6, "longest_run": "Our DFT code, PBEsol+U+V self-consistent Hubbard parameters by DFPT with ground states and bands (20 atoms, 4 k-points, 4-point q-mesh, spin-polarised): 5.9 min on 16 vCPUs (Intel Xeon)"}, {"method": "r²SCAN with its own U and V", "program": "our DFT code", "structure_from": "r²SCAN+U+rVV10", "calculation": "linear response for U and V in r²SCAN", "magnetic_order_of_its_ground_state": "antiferromagnetic", "values": {"spin moment of Fe": 4.13}, "vCPU_hours": 26, "longest_run": "Our DFT code, r²SCAN+U+V self-consistent Hubbard parameters by finite-difference linear response in the cell and a supercell, with ground states and bands (160 atoms, 1 k-point, spin-polarised): 26 min on 60 vCPUs (AMD EPYC)"}], "hybrid functionals": [{"method": "B3LYP", "program": "our DFT code", "qualified_as": {"net spin moment": "in its own antiferromagnetic order"}, "values": {"magnetic order": "antiferromagnetic", "net spin moment": 0.0, "spin moment of Fe": 4.07}, "volume_above_measured_percent": 7.7, "vCPU_hours": 3.9, "longest_run": "Our DFT code, B3LYP relaxation (20 atoms, 16 k-points, spin-polarised, 5 steps): 4.8 min on 16 vCPUs (Intel Xeon)"}, {"method": "HSE06", "program": "our DFT code", "qualified_as": {"net spin moment": "in its own antiferromagnetic order"}, "values": {"magnetic order": "antiferromagnetic", "net spin moment": 0.0, "spin moment of Fe": 4.13}, "volume_above_measured_percent": 3.2, "vCPU_hours": 3.0, "longest_run": "Our DFT code, HSE06 single point (20 atoms, 16 k-points, spin-polarised): 3.4 min on 16 vCPUs (AMD EPYC)"}, {"method": "HSE06+D3", "program": "our DFT code", "qualified_as": {"net spin moment": "in its own antiferromagnetic order"}, "values": {"magnetic order": "antiferromagnetic", "net spin moment": 0.0, "spin moment of Fe": 4.12}, "volume_above_measured_percent": -2.9, "vCPU_hours": 3.0, "longest_run": "Our DFT code, HSE06+D3 single point (20 atoms, 16 k-points, spin-polarised): 5.0 min on 16 vCPUs (Intel Xeon)"}, {"method": "HSEsol", "program": "our DFT code", "qualified_as": {"net spin moment": "in its own antiferromagnetic order"}, "values": {"magnetic order": "antiferromagnetic", "net spin moment": 0.0, "spin moment of Fe": 4.1}, "volume_above_measured_percent": -2.5, "vCPU_hours": 7.5, "longest_run": "Our DFT code, HSEsol relaxation (20 atoms, 16 k-points, spin-polarised, 4 steps): 7.7 min on 16 vCPUs (AMD EPYC)"}, {"method": "PBE0", "program": "our DFT code", "qualified_as": {"net spin moment": "in its own antiferromagnetic order"}, "values": {"magnetic order": "antiferromagnetic", "net spin moment": 0.0, "spin moment of Fe": 4.14}, "volume_above_measured_percent": 2.9, "vCPU_hours": 3.6, "longest_run": "Our DFT code, PBE0 single point (20 atoms, 16 k-points, spin-polarised): 3.6 min on 16 vCPUs (AMD EPYC)"}, {"method": "r²SCAN0", "program": "our DFT code", "qualified_as": {"net spin moment": "in its own antiferromagnetic order"}, "values": {"magnetic order": "antiferromagnetic", "net spin moment": 0.0, "spin moment of Fe": 4.21}, "volume_above_measured_percent": 0.2, "vCPU_hours": 3.4, "longest_run": "Our DFT code, r²SCAN0 single point (20 atoms, 16 k-points, spin-polarised): 3.6 min on 16 vCPUs (AMD EPYC)"}, {"method": "r²SCANh", "program": "our DFT code", "qualified_as": {"net spin moment": "in its own antiferromagnetic order"}, "values": {"magnetic order": "antiferromagnetic", "net spin moment": 0.0, "spin moment of Fe": 4.09}, "volume_above_measured_percent": 0.5, "vCPU_hours": 3.3, "longest_run": "Our DFT code, r²SCANh single point (20 atoms, 16 k-points, spin-polarised): 4.3 min on 16 vCPUs (Intel Xeon)"}]}, "without_a_value": [{"methods": ["SCAN in VASP"], "why": "Our set-up doesn't run it."}, {"methods": ["r²SCAN-L in VASP"], "why": "It gave no result. The electrons settled in another state when the bands were calculated."}, {"methods": ["OFR2 in VASP"], "why": "Our set-up doesn't run it."}]}